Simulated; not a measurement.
{"formula": "Ba3HfF10", "space_group": "Cmcm", "property": "point defect", "of": {"defect": "F vacancy", "site": ["F", "8f", 0, 0.3976, 0.0394]}, "method": {"name": "r²SCAN supercell at one k-point, searched from several starting structures in PBEsol, corrected for its size, and set against HSE06's band edges", "program": "VASP 6.6.1, with our DFT code for the band edges and the permittivity, our DFT code for the search for higher spins, and pydefect 0.10.1 for the correction", "known_error": "Seven anion vacancies' levels were 0.6 eV from measured ones on average; formation energies were 0.5 eV off for Schottky and Frenkel pairs, nearly all in halides, and a like calculation of neutral oxygen vacancies was 0.8 eV off."}, "notes": ["The remaining notes are on the crystal's structure and ground state.", "The gap of a halide in r²SCAN is typically 25 to 35% too narrow, by our tests."], "structure": {"cell": {"a": 10.964, "b": 13.302, "c": 6.084}, "sites": [["Ba", "4c", 0, 0.1117, 0.25], ["Ba", "8g", 0.2133, 0.3884, 0.25], ["Hf", "4c", 0, 0.68, 0.25], ["F", "8e", 0.1387, 0, 0], ["F", "8f", 0, 0.3976, 0.0394], ["F", "8g", 0.1621, 0.5961, 0.25], ["F", "16h", 0.1165, 0.2315, 0.5412]], "relaxed_in": "r²SCAN", "starting_structure": "a guess, made by putting other elements into another crystal's structure, and relaxing or resizing it with learned potentials"}, "values": {"host_band_gap_eV": 8.95, "stable_charges": [1, 0, -1], "transition_levels": [{"charges": "+1/0", "above_valence_band_eV": 7.54, "below_conduction_band_eV": 1.41}, {"charges": "0/-1", "above_valence_band_eV": 8.39, "below_conduction_band_eV": 0.56}], "formation_energy_with_fermi_level_at_valence_band_top_eV": {"+1": -6.42, "0": 1.11, "-1": 9.51}, "formation_energy_with_fermi_level_in_mid_gap_eV": -1.95, "growth_for_these_energies": {"favours_the_defect": "most", "chemical_potentials_from_elements_at_0_K_eV": {"F": -5.36}, "in_equilibrium_with": ["elemental Hf", "solid BaF₂ from the Materials Project", "solid Ba₂HfF₈ (structure by analogy)"]}, "opposite_growth": {"chemical_potentials_from_elements_at_0_K_eV": {"F": -1.09}, "in_equilibrium_with": ["F₂ gas at 1000 K and 1 bar"], "adds_to_formation_energy_eV": 4.27}, "unpaired_electrons": {"+1": 0, "0": 1, "-1": null}, "capture_of_a_carrier": {"charge_before": 0, "captures": "hole", "zero_phonon_line_eV": 7.54, "relaxation_energy_eV": 1.99, "mean_phonon_energy_meV": 38, "huang_rhys_factor": null, "classical_barrier_to_nonradiative_capture_eV": null, "emission_peak_if_radiative_eV": 5.54, "emission_width_at_300_K_eV": 0.82}}, "ground_state": {"method": "r²SCAN", "program": "our DFT code", "energy_above_hull_meV_per_atom": 4, "magnetic_order": "none"}, "notes_on_the_results": {"notes": ["Charges from +1 to −1 were calculated, in a supercell of 56 atoms whose images lie 10.6 Å apart. There, at one mean-value k-point, away from Γ, VASP relaxed seven defect structures with PBEsol, and then, with r²SCAN, the best at each charge that the defect held. A relaxation stops, often at its first step in the second functional, once it is predicted to gain under 4 meV more in the first or 8 meV in the second, and that gain is counted. One that runs out of steps may have up to 50 meV left. The size correction (after Kumagai and Oba) uses a static permittivity of 8.1 to 13.9 by axis. Of three sites it is on the one that is lowest at a charge of +1, by 0.22 and 0.79 eV in PBEsol. Its other charges were started only there, and on another site its levels may differ. Of the four sites that F has, only three were calculated.", "Aligned by the mean electrostatic potential, HSE06's valence-band top lies 1.06 eV below r²SCAN's, and its conduction-band bottom 0.57 eV above r²SCAN's, whose gap is 7.33 eV with the supercell's settings. These values leave out spin–orbit coupling, which hardly changes the ground state's gap. Unless it is said below, a deep level stays put while those edges move, so its depth changes by that edge's shift.", "At a charge of +1, its nearest Hf (at first 2.04 Å away) moves about 0.05 Å outwards. At a charge of 0, with one unpaired electron and 71% of the atoms' spin on one Hf, its nearest Hf (at first 2.04 Å away) moves about 0.05 Å inwards. At a charge of −1, with two unpaired electrons and 69% of the atoms' spin on one Hf, its nearest Hf (at first 2.04 Å away) moves about 0.05 Å outwards.", "These energies put the crystal 4 meV per atom above its competing phases of other formulas, which is within the functional's error, so it is taken as level with them, which narrows the chemical potentials' range or fixes them.", "Where a closed shell's last filled and first empty orbitals lay close in energy and were at least partly localised, our DFT code relaxed it in r²SCAN both without spin and as a triplet. For the charge of −1, where they lay 0.81 eV apart, the triplet was then relaxed in VASP too, and there it lies 0.06 eV lower than the closed shell, and so takes its place. So the spin at −1 is unsure in r²SCAN. No state with opposed spins and no net moment was sought.", "At a charge of 0 the defect can capture a hole from the valence-band top, which frees 7.54 eV. The atoms then move, by 5.6 amu^½ Å in mass-weighted distance, and give 1.99 eV to phonons, so the emission peaks at 5.54 eV. Of that relaxation, 0.63 eV is the correction for the cell's size, mostly for the ions' polarisation beyond it. The motion and its forces are only those within the cell. By the forces that set off that motion, the phonons' mean energy is 38 meV. That makes the band 0.64 eV wide at half its height in the cold, and 0.82 eV at 300 K. The classical barrier to capture and the Huang–Rhys factor are too sensitive to the small forces that were left on the initial structure to be given. Any error in HSE06's gap passes into these energies. Stiff modes rule the phonons' mean energy, so a Huang–Rhys factor made from it would be a lower bound. The hole is taken from its band's edge, though by this method it first traps itself in this crystal, by 1.91 eV, which would lower the zero-phonon line by as much. In our tests in GaN, this method's emission peaks were 0.15 to 0.9 eV too low.", "F₂ is taken as no richer than at 1000 K and 1 bar, and all else is at 0 K. With the Fermi level less than 6.42 eV above the valence-band top its energy is below zero, so it would form until it had pushed the Fermi level back.", "The level (0/−1) lies inside r²SCAN's own conduction band, and would leave the gap if it moved with that edge to HSE06's. By this method, the last electron at a charge of −1 is bound hardly more deeply, if at all, than one that traps itself in the perfect crystal, which gains 1.39 eV with its self-interaction avoided. So it may belong or pass to the host, and that charge may not be stable. Each charge's spin was chosen at a k-point that splits degenerate levels, and in PBEsol unless another came close there or a triplet was run as above, so a higher one may be the true one. HSE06 often makes so wide a gap too narrow, by a few tenths of an eV or, in the widest, by over 2 eV, so levels may lie further from one edge or both than is given, and one just inside the true gap may be missed. The edges' error also passes into the formation energies of charged states, and of those with a shallow or localised carrier."]}, "run_times": {"this_property": ["Our DFT code, r²SCAN single point (28 atoms, 24 k-points): 13 s on 4 vCPUs (AMD EPYC).", "Our DFT code, HSE06 single point with band energies (28 atoms, 3×3×3 k-mesh, bands at 1 k-point): 2.8 min on 16 vCPUs (AMD EPYC).", "Our DFT code, r²SCAN single point with band energies (28 atoms, 54 k-points, bands at 4 k-points): 26 s on 4 vCPUs (AMD EPYC).", "Our DFT code, r²SCAN DFPT Γ-point phonons, permittivity and Born charges with their ground state (28 atoms, 24 k-points, further k-points of its own for the field's response): 64 s on 16 vCPUs (AMD EPYC).", "pydefect, finite-size charge corrections, 10 runs: 2 to 3 s each on 4 vCPUs, summing to 24 s.", "Our DFT code, r²SCAN relaxation of a supercell's atoms, to compare its spins, 2 runs (55 atoms, 1 k-point): 1.8 min (4 steps) and 5.5 min (spin-polarised, 6 steps) on 4 vCPUs (Intel Xeon).", "Its runs, timed or not, include those on the perfect crystal, and any on an element, but not those behind its hull of competing phases."]}}